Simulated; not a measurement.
{"formula": "Cs2KNpCl6", "space_group": "R-3m", "property": "Mössbauer parameters", "of": {"nucleus": "237Np"}, "method": {"name": "r²SCAN", "program": "dft", "known_error": "In our tests its isomer shifts missed 6 measured ones by 6 mm/s on average, of a range of 92."}, "notes": ["The parameters are for atoms at rest. They are calculated with harder PAW data than usual. Velocities are for the γ ray of 59.54 keV. They are calculated without the U, on the structure and in the magnetic order that r²SCAN+U gave. The coupling is eQVzz, for the ground level's tabulated quadrupole moment Q of +3886 mb (Stone, IAEA, INDC(NDS)-0833, 2021).", "The isomer shift is against NpAl₂, from the density at the nucleus by a straight line that is fitted to the measured shifts of 6 sites. So few sites, of which only one is in a metal, make the known error itself unsure. The one of Np(VI) was missed by 16 mm/s when it was left out of the fit. We haven't compared this nucleus's calculated couplings with measured ones.", "Spin–orbit coupling is left out, which can move the gradients at and beside Np. In our tests it moved some heavy elements' by next to nothing, and Bi's in Bi₂Se₃ by over half.", "The gradients are those of the magnetic state, whose order, uneven filling of the orbitals or slight distortion can give a site a gradient or an asymmetry that the structure's symmetry forbids.", "The remaining notes are on the crystal's structure and ground state.", "The ground state's moments on neptunium are the spins alone, without the orbital moments that spin–orbit coupling brings. The real moments on neptunium, and their order, may be quite different, or they may vanish.", "r²SCAN+U can choose the wrong magnetic order, or give one to a crystal that really has none."], "caution": "The crystal's structure or ground state is in some doubt; see the notes after the results.", "structure": {"cell": {"a": 8.066, "c": 19.801}, "sites": [["Cs", "6c", 0, 0, 0.2592], ["K", "3a", 0, 0, 0], ["Np", "3b", 0, 0, 0.5], ["Cl", "18h", 0.1568, 0.8432, 0.5826]], "relaxed_in": "r²SCAN+U (U = 1 eV on Np)", "starting_structure": "a calculated one from the Open Quantum Materials Database"}, "values": {"sites": {"Np": {"isomer_shift_mm_per_s": 29, "quadrupole_coupling_mm_per_s": null}}}, "ground_state": {"method": "r²SCAN+U", "program": "dft", "energy_above_hull_meV_per_atom": 22, "magnetic_order": "ferromagnetic", "kind_of_order_is_decided_in_this_method": false}, "notes_on_the_results": {"notes": ["At Np the calculation gives a quadrupole coupling eQVzz of −23.59 mm/s, from Vzz = −12.1 along c and η = 0, with Vzz in 10²¹ V/m².", "No quadrupole coupling is given as a value, since the f shell may be partly filled, and this calculation can't be relied on for which of its orbitals are filled.", "No hyperfine field is given, since at Np it usually comes mostly from the 5f electrons' orbital moment, which needs spin–orbit coupling.", "The remaining notes are on the crystal's structure and ground state.", "The magnetic order is undecided, since the lowest states are too close to rank with confidence. The spins lie 8.1 Å or more apart and hardly couple, so they would be paramagnetic at all but the lowest temperatures.", "The electrons with a U may settle in several states, and this is the lowest that a search found in this cell."]}, "run_times": {"this_property": ["r²SCAN single point, 2 runs (10 atoms, spin-polarised): 34 s (3×3×3 k-mesh) and 66 s (5×5×5 k-mesh) on 4 vCPUs (Intel Xeon).", "r²SCAN single point with electric field gradients (10 atoms, 5×5×5 k-mesh, spin-polarised, 800 eV cutoff): 4.6 min on 4 vCPUs (Intel Xeon).", "Together these used 25 vCPU-minutes."]}}